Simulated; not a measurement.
{"formula": "ZrAu6Zn5", "space_group": "Cmmm", "property": "orbital make-up of the electronic states", "method": {"name": "r²SCAN, with Löwdin's projections of the states", "program": "our DFT code", "known_error": "In our tests on 61 crystals, our DFT code and VASP agreed within 0.05 eV on a centre and 1 point on a share nine times in ten, but another choice of orbitals often changes a share by 10 to 60% of itself, and typically moves a centre by 0.1 eV, or by 0.3 for an early metal's d and 0.7 for a metal's p."}, "notes": ["Our DFT code projects the states on free atoms' orbitals, made orthogonal by Löwdin's method, and our own script averages over energy, so counts and shares are approximate.", "A shell's centre is the mean energy of the middle 80% of its filled states, over all its element's atoms, and its marks are the means around their 10% and 90% points. Its count includes its share of the bonds, so a formally empty shell has one too.", "In our tests against measurement (in arXiv:1505.05245 and arXiv:2007.11150), r²SCAN put the d states of Zn and Cd 1.6 to 3.2 eV too high.", "Energies are from the Fermi level, and states are counted down to −12 eV, or −17 for Zr 4d and Zn 3d. A shell may have gaps between its marks, so its centre is a mean and needn't be a level. Weight in a distant band can pull a mark far out, and the centre too.", "Densities of states are of both spins, and are converged to about 5%, except beside narrow peaks and in dips. Those at the Fermi level are averaged over about 0.1 eV, so beside a steep edge they take in its tail.", "These states are calculated without spin–orbit coupling, which would split Au 5d."], "caution": "Some of these results are doubtful; see the notes after them.", "values": {"filled_shells": {"Zr 4d": {"electrons_per_atom": 3.4, "centre_eV": -2.93, "lower_mark_eV": -6.8, "upper_mark_eV": -0.3}, "Au 5d": {"electrons_per_atom": 9.7, "centre_eV": -5.19, "lower_mark_eV": -7.0, "upper_mark_eV": -3.8}, "Zn 3d": {"electrons_per_atom": 10.0, "centre_eV": -7.9, "lower_mark_eV": -8.3, "upper_mark_eV": -6.9}}, "states_at_the_fermi_level_per_eV_per_atom": 0.28, "mean_states_per_eV_per_atom_in_ranges_from_the_fermi_level": {"−1.5 to 0 eV": 0.31, "−0.3 to 0 eV": 0.29, "0 to 0.3 eV": 0.3, "0 to 1.5 eV": 0.36}, "shares_at_the_fermi_level_percent": {"Zr 4d": 31, "Au 5d": 12, "Zn 3d": 1, "the rest": 57}, "states_at_the_fermi_level_per_eV_per_atom_of_its_element": {"Zr 4d": 1.03, "Au 5d": 0.067, "Zn 3d": 0.005}}, "structure": {"cell": {"a": 4.535, "b": 13.521, "c": 6.449}, "sites": [["Zr", "2a", 0, 0, 0], ["Au", "4l", 0, 0.5, 0.2663], ["Au", "8n", 0, 0.1738, 0.2538], ["Zn", "2d", 0, 0, 0.5], ["Zn", "4i", 0, 0.3385, 0], ["Zn", "4j", 0, 0.3365, 0.5]], "relaxed_in": "r²SCAN", "starting_structure": "a calculated one from the Alexandria database"}, "ground_state": {"method": "r²SCAN", "program": "our DFT code", "energy_above_hull_meV_per_atom": 44, "magnetic_order": "none"}, "notes_on_the_results": {"notes": ["Within 1.5 eV of the Fermi level the density of states, per eV and atom and averaged over about 0.1 eV, is highest (0.44) at the upper end of that range. Within 1.5 eV of the Fermi level it is lowest (0.28) at the Fermi level.", "The rest of the states lies in shells that aren't named, such as most elements' outer s, or in no orbital, as between the atoms. At the Fermi level it is so large that the named shells are a poor description. Most metals' empty p shells aren't projected on, so their neighbours' counts and shares take in part of that weight.", "The remaining notes are on the crystal's structure and ground state.", "The crystal's relaxation began in space group P2/m with 12 atoms in the primitive cell, and ended within 0.03 Å of the higher symmetry of space group Cmmm."]}, "run_times": {"this_property": ["Our DFT code, r²SCAN single point with density of states (12 atoms, 384 k-points, 2,250-point k-mesh for the density of states): 50 s on 16 vCPUs (AMD EPYC)."]}}